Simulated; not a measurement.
{"formula": "Cu2NiO2", "space_group": "C2/c", "property": "refractive index and optical absorption", "method": {"name": "r²SCAN by independent particles, moved to HSE06's gap, without excitons, local fields, phonons or spin–orbit coupling", "program": "dft", "known_error": "We have no test on magnets, and in our tests on 54 other crystals with direct gaps over 1.2 eV, it missed the refractive index measured below the gap by 3% on average."}, "notes": ["HSE06 can hold up moments and open a false gap in a compound that is really a metal, as many with one d electron or a mixed valence are.", "The onsets share the error of HSE06's gap. In our tests on 44 magnetic insulators of 3d metals, HSE06 missed the measured gap, mostly an edge of absorption, by 0.7 eV on average, and was usually too wide.", "The remaining notes are on the crystal's structure and ground state.", "r²SCAN binds monovalent Cu in oxides too weakly against divalent Cu and the metal, by about 0.1 eV for each Cu atom in our test against measurement. So it makes Cu₂O unstable against CuO and Cu, though the real one is stable.", "r²SCAN can choose the wrong magnetic order, or give one to a crystal that really has none."], "caution": "Some of these results are doubtful; see the notes after them.", "values": {"refractive_index_at_long_wavelengths": 2.59, "electronic_permittivity": 6.71, "refractive_index_at_589_nm": 3.19, "refractive_index_at_589_nm_by_polarisation": {"along b": 2.85, "at 57° from a": 2.87, "at 17° from c": 3.85}, "birefringence_at_long_wavelengths": 0.154, "birefringence_at_589_nm": 0.994, "abbe_number": null, "onset_of_direct_absorption_at_1_per_μm_eV": 2.03, "onset_above_band_gap_eV": 0.12, "onset_of_direct_absorption_at_10_per_μm_eV": 2.17, "direct_absorption_at_589_nm_per_μm": 6.1, "efficiency_of_an_ideal_solar_cell_0.5_μm_thick_by_direct_absorption_percent": 21.0}, "structure": {"cell": {"a": 7.476, "b": 8.284, "c": 5.257, "beta": 130.43}, "sites": [["Cu", "4a", 0, 0, 0], ["Cu", "4c", 0.25, 0.25, 0], ["Ni", "4e", 0, 0.4277, 0.25], ["O", "8f", 0.1977, 0.4192, 0.7321]], "relaxed_in": "r²SCAN", "starting_structure": "a calculated one from the Alexandria database"}, "ground_state": {"method": "r²SCAN", "program": "dft", "energy_above_hull_meV_per_atom": 157, "magnetic_order": "antiferromagnetic"}, "notes_on_the_results": {"notes": ["Every transition is moved up by 1.43 eV, which makes the least direct gap 1.94 eV, as in HSE06. The band gap in HSE06 is 1.91 eV, and without phonons nothing is absorbed between the two.", "The transition across r²SCAN's least direct gap is forbidden or nearly so: its Kane energy 2|p|²/m is under 0.01 eV. No transition at that point up to 3.0 eV higher has a mean Kane energy of 1 eV.", "Some polarisation reaches 1 per μm at 2.01 eV, and at 2.45 eV all of them do, a spread of 0.44 eV. The first polarisation lies at 14° from c and the last along b, 90° apart.", "Up to 9 eV, the mean ε₂, smoothed, has peaks of 2.2 at 2.2 eV, 6.8 at 3.3 eV and 8.2 at 5.2 eV.", "Light of 589 nm lies above the direct gap, so the index there is the real part of a complex one, which we haven't tested and which can change fast with the wavelength. The mean index rises by 0.2019 from 656 to 486 nm, for an Abbe number of 10.8, which doesn't count, since the crystal absorbs at or near those wavelengths.", "The mean indices, the absorption, its onsets and the efficiency are from n and k averaged over the three principal polarisations, whose permittivities are the eigenvalues of the complex tensor. The electronic permittivity is the mean of those eigenvalues in the static limit, and so needn't be the mean index squared. At 589 nm the three polarisations have indices of 2.85, 2.87 and 3.85, and coefficients 4πk/λ of 0.30, 0.14 and 18 per μm. The onsets that are given for single polarisations are for linear ones, which needn't be these. Where the polarisations differ much, a real film or powder can be far from their mean, depending on its grains' size and orientation.", "Sunlight (AM1.5G) offers 16.8 mA/cm² above the band gap of 1.91 eV, of which a film 500 nm thick on a mirror, with no reflection at its front, absorbs 14.2. With only the radiative loss of a perfect absorber with that gap, a film's efficiency would be 21.0%. That is as uncertain as the absorption near the edge.", "The shift exceeds the gap that it corrects, so the strength of the absorption near the edge is uncertain. Where that absorption is strong, the index is uncertain too, even at long wavelengths. In a magnet one shift for all transitions is crude, and those within an ion's own shell, which colour many such crystals, are missing.", "The remaining notes are on the crystal's structure and ground state.", "Without a U, the gap in r²SCAN of a compound with moments on an open d shell can be several times too narrow."]}, "run_times": {"this_property": ["HSE06 single point with band energies (20 atoms, 32 k-points, bands at 1 k-point, spin-polarised): 81 s on 16 vCPUs (AMD EPYC).", "r²SCAN single point with independent-particle optics, 2 runs (20 atoms, 150 k-points, spin-polarised): 72 s (1 k-point for the optics, 46 empty bands) and 17 min (76 empty bands) on 16 vCPUs (AMD EPYC).", "Together these used 5.2 vCPU-hours."]}}